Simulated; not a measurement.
{"formula": "CsLi3Ca4Br12", "space_group": "Im-3", "property": "band gap", "method": {"name": "HSE06, without phonons or spin–orbit coupling, but for the values that name the coupling", "program": "dft"}, "structure": {"cell": {"a": 10.622}, "sites": [["Cs", "2a", 0, 0, 0], ["Li", "6b", 0, 0.5, 0.5], ["Ca", "8c", 0.25, 0.25, 0.25], ["Br", "24g", 0, 0.173, 0.3173]], "relaxed_in": "r²SCAN+rVV10", "starting_structure": "a calculated one from the Alexandria database"}, "values": {"band_gap_eV": 5.79, "gap_type": "indirect", "valence_top_at": "H", "conduction_bottom_at": "Γ", "least_direct_gap_eV": 5.9, "least_direct_gap_at": "Γ", "band_gap_with_spin_orbit_eV": 5.69}, "ground_state": {"method": "r²SCAN+rVV10", "program": "dft", "energy_above_hull_meV_per_atom": 36, "band_gap_eV": 5.23, "magnetic_order": "none"}, "notes_on_the_results": {"notes": ["The gap with spin–orbit coupling is HSE06's, less the 0.10 eV that the coupling takes from the gap in r²SCAN on this structure."], "on_the_method": {"known_error": "In our tests on ten ionic halides to which it gave 4 to 6 eV, HSE06 was 1.1 to 2.6 eV narrower than the measured band gap."}}, "run_times": {"this_property": ["HSE06 single point with band energies (20 atoms, 2×2×2 k-mesh, bands at 2 k-points): 20 s on 16 vCPUs (Intel Xeon).", "r²SCAN single point, 2 runs (20 atoms): 13 s (3×3×3 k-mesh) and 22 s (4×4×4 k-mesh) on 4 vCPUs (Intel Xeon).", "r²SCAN single point with band energies (20 atoms, 3×3×3 k-mesh, bands at 25 k-points): 13 s on 16 vCPUs (Intel Xeon).", "r²SCAN single point with band energies (20 atoms, 3×3×3 k-mesh, bands at 14 k-points): 20 s on 4 vCPUs (Intel Xeon).", "r²SCAN+SOC single point with band energies (20 atoms, 3×3×3 k-mesh, with a search for the band edges over many further k-points): 14 s on 16 vCPUs (Intel Xeon).", "Together these used 16 vCPU-minutes.", "Of these, the runs added for a study of the band edges with spin–orbit coupling (methods run: r²SCAN, r²SCAN+SOC) used 11 vCPU-minutes.", "A calculation may also rest on runs that weren't added for it."]}}